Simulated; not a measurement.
{"formula": "Y2Sc2Sn2O", "space_group": "I4/mmm", "property": "Mössbauer parameters", "of": {"nucleus": "119Sn"}, "method": {"name": "r²SCAN", "program": "dft", "known_error": "In our tests its isomer shifts missed 27 measured ones by 0.12 mm/s on average, and its splittings were typically a quarter off, and too large for tin(II)."}, "notes": ["The parameters are for atoms at rest. Velocities are for the γ ray of 23.87 keV. The splitting has the sign of eQVzz, for the excited level's tabulated quadrupole moment Q of −132 mb (Stone, IAEA, INDC(NDS)-0833, 2021).", "The hyperfine field rests on the calculated magnetic order, leaves out its orbital and dipolar parts, and isn't given as a value. At Sb in Pd₂MnSb it was 15% too large (Phys. Rev. C 13, OSTI 7362589).", "The isomer shift is against CaSnO₃ or SnO₂, from the density at the nucleus by a straight line that is fitted to the measured shifts of 27 sites. How well it ranks similar crystals hasn't been tested.", "Spin–orbit coupling is left out, which can move the gradients at and beside Sn. In our tests it moved some heavy elements' by next to nothing, and Bi's in Bi₂Se₃ by over half.", "The gradients are those of the magnetic state, whose order, uneven filling of the orbitals or slight distortion can give a site a gradient or an asymmetry that the structure's symmetry forbids."], "caution": "The crystal's structure or ground state is in some doubt; see the notes after the results.", "structure": {"cell": {"a": 4.368, "c": 16.248}, "sites": [["Y", "4e", 0, 0, 0.171], ["Sc", "4c", 0, 0.5, 0], ["Sn", "4e", 0, 0, 0.367], ["O", "2a", 0, 0, 0]], "relaxed_in": "r²SCAN", "starting_structure": "a calculated one from the Alexandria database"}, "values": {"sites": {"Sn": {"isomer_shift_mm_per_s": 1.71, "quadrupole_splitting_mm_per_s": 0.0, "Vzz_1e21_V_per_m2": -0.01, "asymmetry": 0, "Vzz_axis": "along c (towards a neighbouring Y)", "contact_hyperfine_field_T": null}}}, "ground_state": {"method": "r²SCAN", "program": "dft", "energy_above_hull_meV_per_atom": 8, "magnetic_order": "ferromagnetic"}, "notes_on_the_results": {"notes": ["At Sn the calculation gives a contact hyperfine field of −13.3 T, counted as positive along the crystal's net spin moment.", "By Löwdin's projections, Sn's valence shell holds 1.36 s and 3.47 p electrons, of which the p orbital along the axis of Vzz holds 1.18 electrons, and the two across it 1.15 each on average. These counts move charge from anions to cations, so they compare only between sites with like neighbours, and to about 0.03 electron. In our tests an imbalance of under 0.2 electron followed the gradient poorly. In a few test crystals an s electron was worth about +3.6 mm/s of shift, and a p electron −0.4.", "The remaining notes are on the crystal's structure and ground state.", "DFT often gives a metal weak moments that the real one lacks, so this one's may not be real."]}, "run_times": {"this_property": ["r²SCAN single point with electric field gradients, 2 runs (7 atoms, spin-polarised): 41 s (1,600 k-points) and 61 s (2,700 k-points) on 16 vCPUs (AMD EPYC).", "r²SCAN single point (7 atoms, 576 k-points, spin-polarised): 42 s on 4 vCPUs (AMD EPYC).", "Together these used 30 vCPU-minutes."]}}